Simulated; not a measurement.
{"reaction": "[Sn(OEt)4]2 → 2 Sn(OEt)4", "what": "Splitting the dimer of tetraethoxotin, in the gas", "ligands": {"OEt": "ethoxo"}, "about": "Each species is calculated as one uncharged molecule in vacuum, in its lowest form found, whatever its form in a real solid, liquid or vapour. Molecules are chosen to fill series, and some have never been made.", "series": ["Splitting the dimer of M(OEt)4, in the gas", "Splitting the dimer of SnZ4, in the gas"], "method": {"program": "The DFT code, in Gaussian basis sets, with all electrons and scalar relativity (X2C).", "structures": "Shapes, conformers and spins were searched with the learned potential OrbMol-v2. The lowest few of each spin were then relaxed in PBE0-D3(BJ), which also gave the harmonic vibrations. That used x2c-TZVPPall on C and H, and the energies' basis on other atoms.", "energies": "Single points on those structures, each with a search for lower electronic states, in x2c-TZVPPall (quadruple zeta from K on) with added diffuse functions, and with no counterpoise correction. Open shells are unrestricted, and so is a singlet where that lowers it. Each species has the spin that is lowest in ωB97M-V, which is the main method. ωB97M(2) is a double hybrid.", "thermal_terms": "An ideal gas at 1 bar, of rigid rotors with PBE0-D3(BJ)'s unscaled harmonic vibrations. The entropy of modes under about 100 cm⁻¹ is damped by Grimme's formula. Only one conformer counts, so entropies and free energies of floppy molecules are rough. All the methods share these terms, and the spin–orbit shift.", "charges_and_bond_orders": "Intrinsic charges and spin populations come from the DFT code's own form of intrinsic atomic orbitals, and bond orders are Wiberg–Mayer indices in similar orbitals.", "spin_orbit_coupling": "Its shift is that of self-consistent two-component PBE0, in a triple-zeta basis with spin–orbit core potentials on heavy atoms. A light degenerate radical has its first-order lowering instead, and a free F, Cl or Br atom has its hydride's shift plus that lowering (an atom's from the DFT code's built-in PBE atom)."}, "check_against_measurements": "This reaction counts as unchecked, as the check had too few cases like it. On 20 measured enthalpies of splitting dimers (halides of Li, Na, K, Al, Ga, In, Sn and Fe, and Al2Me6), ωB97M-V is off by a mean of 5 kJ/mol (3.1%), and passes the marks that were set beforehand.", "check_of_the_search": "Of 139 random reactions that were searched again, with 2.5 times the effort and other random starts, 0 of 263 species and 2 of 32 saddles came out over 4 kJ/mol lower. The largest fall in a barrier was 41 kJ/mol (13%). The reaction enthalpies moved by a mean of 0.1 kJ/mol (0.04%). That leaves out 1 whose repeat hadn't ended.", "products_less_reactants": {"enthalpy_at_298_K_kJ_per_mol": {"ωB97M-V": 155.1, "PBE0-D3(BJ)": 138.9, "r²SCAN-D4": 147.6, "ωB97M(2)": 152.1}, "agreement": "The 4 values agree on its sign. They span 16 kJ/mol, or 10% of ωB97M-V's.", "its_parts_kJ_per_mol": {"ωB97M-V electronic energy": 163.5, "spin–orbit shift": -0.3, "PBE0-D3(BJ) zero-point energy": -9.8, "heating to 298 K": 1.7}, "PBE0-D3(BJ)_entropy_at_298_K_J_per_mol_K": 235, "ωB97M-V_Gibbs_energy_at_1_bar_kJ_per_mol": {"298 K": 85, "500 K": 39, "700 K": -5}, "D3(BJ)_dispersion's_part_of_PBE0's_value_kJ_per_mol": 49.7}, "ceilings_on_the_rate": {"method": "A rough ceiling, as no path was searched: the equilibrium constant, times the rate at which the two products would rejoin if every collision of hard spheres 5 Å across did so, and at most kT/h. A barrier to rejoining, a change of spin or the need to line up makes the real rate lower, perhaps by powers of ten. It's the forward rate alone, in the high-pressure limit, so a small molecule at a reactor's pressure can be far slower, and a surface far faster. The rates aren't checked against measurements, and an error of 10 kJ/mol changes one 8-fold at 300 °C. The methods share their entropies, whose error can be tenfold too, and isn't in the spread.", "200 °C": {"log10_of_the_rate_per_s": {"ωB97M-V": 4.2, "PBE0-D3(BJ)": 6.0, "r²SCAN-D4": 5.0, "ωB97M(2)": 4.5}, "spread_across_methods_in_powers_of_ten": 1.8, "in_ωB97M-V": {"set_by": "the products' parting", "ΔH_kJ_per_mol": 153, "log10_of_the_prefactor_of_exp(−ΔH/RT)_per_s": 21.1}}, "300 °C": {"log10_of_the_rate_per_s": {"ωB97M-V": 7.1, "PBE0-D3(BJ)": 8.6, "r²SCAN-D4": 7.8, "ωB97M(2)": 7.4}, "spread_across_methods_in_powers_of_ten": 1.5, "in_ωB97M-V": {"set_by": "the products' parting", "ΔH_kJ_per_mol": 151, "log10_of_the_prefactor_of_exp(−ΔH/RT)_per_s": 20.9}}, "400 °C": {"log10_of_the_rate_per_s": {"ωB97M-V": 9.1, "PBE0-D3(BJ)": 10.3, "r²SCAN-D4": 9.7, "ωB97M(2)": 9.3}, "spread_across_methods_in_powers_of_ten": 1.3, "in_ωB97M-V": {"set_by": "the products' parting", "ΔH_kJ_per_mol": 150, "log10_of_the_prefactor_of_exp(−ΔH/RT)_per_s": 20.7}}}, "species": [{"species": "[Sn(OEt)4]2", "name": "tetraethoxotin dimer", "formula": "C16H40O8Sn2", "spin": "singlet", "starts_relaxed": {"by the learned potential": 108, "by DFT, until clearly higher": 3}, "in_PBE0-D3(BJ)": {"bonds_to_the_centre": [{"ligand": "OEt", "count": 4, "distances_Å": {"Sn–O": 1.954}, "bond_order": 0.7, "relaxed_force_constant_N_per_m": 313, "ligand's_intrinsic_charge_e": -0.47}, {"ligand": "OEt", "count": 2, "binds": "bridging", "distances_Å": {"Sn–O": [2.046, 2.163]}, "sum_of_those_bonds'_orders": 0.86, "ligand's_intrinsic_charge_e": -0.38}, {"ligand": "OEt", "count": 2, "distances_Å": {"Sn–O": 1.974}, "bond_order": 0.66, "relaxed_force_constant_N_per_m": 285, "ligand's_intrinsic_charge_e": -0.49}], "angles_degrees": {"O–Sn–O": [71, 85, 91, 93, 100, 115, 118, 121, 163]}, "distance_between_the_centres_Å": 3.432, "bond_order_between_the_centres": 0.0, "centre's_charge_e": {"intrinsic": 1.79, "Bader": 2.52}, "dipole_moment_D": 0.01, "highest_filled_level_eV": -7.56, "orbital_gap_eV": 6.33, "zero_point_energy_kJ_per_mol": 1481.9, "entropy_at_298_K_J_per_mol_K": 961, "strongest_harmonic_infrared_bands_[cm⁻¹,km/mol]": [[1076, 306], [1100, 441], [1127, 480], [1138, 215], [3002, 223]], "atoms_Å": "Sn 0.000 0.000 0.000; C 0.732 3.288 2.533; C -0.179 2.342 1.789; O 0.561 1.710 0.762; H 1.150 4.031 1.852; H 0.181 3.809 3.319; H 1.558 2.743 2.992; H -0.599 1.609 2.489; H -1.026 2.893 1.362; C 0.347 -2.341 -2.699; C 0.468 -0.837 -2.796; O -0.407 -0.172 -1.904; H 0.985 -2.827 -3.441; H 0.662 -2.684 -1.710; H -0.684 -2.657 -2.872; H 1.507 -0.539 -2.628; H 0.191 -0.499 -3.800; C -3.500 0.803 -1.771; C -2.764 1.490 -0.651; O -2.081 0.555 0.190; H -4.268 0.135 -1.375; H -3.997 1.544 -2.400; H -2.803 0.231 -2.383; H -2.006 2.171 -1.046; H -3.451 2.063 -0.025; C 3.494 0.543 -0.549; C 2.910 -0.385 0.493; O 1.708 -0.988 0.071; H 2.820 1.384 -0.733; H 3.662 0.012 -1.488; H 4.449 0.951 -0.210; H 2.771 0.168 1.430; H 3.612 -1.201 0.702; Sn -3.003 -0.724 1.494; C -3.753 -3.969 -1.078; C -2.833 -3.050 -0.312; O -3.568 -2.428 0.724; H -4.185 -4.719 -0.413; H -3.206 -4.483 -1.871; H -4.570 -3.404 -1.531; H -2.400 -2.310 -0.997; H -1.995 -3.620 0.107; C -3.339 1.602 4.209; C -3.467 0.098 4.295; O -2.594 -0.564 3.399; H -3.975 2.085 4.955; H -3.653 1.954 3.223; H -2.308 1.912 4.384; H -4.508 -0.195 4.125; H -3.191 -0.248 5.297; C 0.496 -1.539 3.262; C -0.241 -2.221 2.139; O -0.922 -1.280 1.302; H 1.266 -0.872 2.869; H 0.991 -2.285 3.889; H -0.200 -0.968 3.876; H -1.000 -2.902 2.531; H 0.445 -2.791 1.511; C -6.497 -1.258 2.049; C -5.913 -0.327 1.010; O -4.708 0.271 1.430; H -5.825 -2.102 2.228; H -6.661 -0.731 2.991; H -7.454 -1.662 1.711; H -5.779 -0.876 0.069; H -6.613 0.492 0.807"}}, {"species": "Sn(OEt)4", "name": "tetraethoxotin", "formula": "C8H20O4Sn", "spin": "singlet", "starts_relaxed": {"by the learned potential": 64, "by DFT, until clearly higher": 2}, "in_PBE0-D3(BJ)": {"bonds_to_the_centre": [{"ligand": "OEt", "count": 4, "distances_Å": {"Sn–O": 1.949}, "bond_order": 0.73, "relaxed_force_constant_N_per_m": 326, "ligand's_intrinsic_charge_e": -0.45}], "angles_degrees": {"O–Sn–O": [105, 118]}, "centre's_charge_e": {"intrinsic": 1.8, "Bader": 2.44}, "dipole_moment_D": 0.01, "highest_filled_level_eV": -7.68, "orbital_gap_eV": 6.63, "zero_point_energy_kJ_per_mol": 736.0, "entropy_at_298_K_J_per_mol_K": 598, "strongest_harmonic_infrared_bands_[cm⁻¹,km/mol]": [[579, 154], [1099, 343], [1128, 522], [3021, 220], [3109, 184]], "atoms_Å": "Sn 0.000 0.000 0.000; C -3.159 0.244 -1.198; C -2.595 -1.103 -0.807; O -1.646 -1.017 0.240; H -3.925 0.132 -1.968; H -3.603 0.742 -0.335; H -2.379 0.896 -1.606; H -3.395 -1.751 -0.437; H -2.156 -1.593 -1.684; C 2.800 0.587 -1.815; C 1.446 0.576 -2.487; O 0.526 -0.294 -1.854; H 3.216 -0.421 -1.768; H 2.732 0.977 -0.795; H 3.497 1.225 -2.363; H 1.540 0.217 -3.516; H 1.043 1.595 -2.531; C -1.238 2.099 2.354; C -0.059 2.516 1.505; O -0.080 1.936 0.214; H -2.178 2.340 1.855; H -1.222 1.022 2.552; H -1.217 2.609 3.320; H 0.877 2.273 2.021; H -0.074 3.599 1.349; C 1.583 -2.921 0.662; C 1.203 -1.989 1.789; O 1.203 -0.627 1.400; H 0.847 -2.884 -0.148; H 2.557 -2.652 0.250; H 1.628 -3.954 1.015; H 0.225 -2.273 2.195; H 1.929 -2.069 2.603"}}], "notes_on_the_results": {"remarks": ["The dimer is bridged by 2 OEt."]}, "run_times": ["search over shapes, conformers and spins, with the learned potential OrbMol-v2, 2 runs (33 to 66 atoms): 1,170 to 4,489 s each on 4 vCPUs (AMD EPYC).", "PBE0-D3(BJ) relaxations and vibrations, in the DFT code (66 atoms): 142 s on one H200.", "single points in four functionals, with PBE0's charges and bond orders, in the DFT code (66 atoms): 49 s on one H200.", "PBE0-D3(BJ) relaxations and vibrations, in the DFT code (33 atoms): 442 s on 16 vCPUs (AMD EPYC).", "single points in four functionals, with PBE0's charges and bond orders, in the DFT code (33 atoms): 234 s on 16 vCPUs (AMD EPYC).", "PBE0 single points without and with spin–orbit coupling, in the DFT code (66 atoms): 44 s on 32 vCPUs (AMD EPYC).", "PBE0 single points without and with spin–orbit coupling, in the DFT code (33 atoms): 32 s on 16 vCPUs (AMD EPYC)."]}